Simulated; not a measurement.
{"formula": "CsPbF3", "space_group": "R3c", "property": "Seebeck coefficient against doping and temperature", "of": {"carriers": "holes"}, "method": {"name": "Boltzmann equation at a constant relaxation time, on HSE06's bands with spin–orbit coupling, as our own script fitted them to its levels and r²SCAN's", "program": "The DFT code and BoltzTraP2 26.3.1", "known_error": "In our only tests with gaps over 1 eV in r²SCAN, on three oxides and TiCoSb, whose gaps reach 2.2 eV, it fell short of all 14 measured coefficients, typically by a third."}, "notes": ["BoltzTraP2 interpolated the bands from 115 k-points that symmetry leaves distinct, and misses further points near the edges by about 2 meV.", "Each mass is that of one parabolic band with as many holes and the same conductivity or Seebeck coefficient.", "The values without an axis are for grains of all orientations side by side.", "While one sign of carrier conducts, the coefficient depends on how the relaxation time changes with energy, and not on its length. The second set of values has scattering in proportion to the density of states, which in doped crystals missed measurements by more, nearly always falling short, and sometimes had the wrong sign.", "Doping only moves the Fermi level in the static crystal's bands, which is crude at 10²¹ per cm³. Phonon drag and polarons are left out, and whether the crystal can be so doped or so heated isn't calculated.", "The remaining notes are on the crystal's structure and ground state.", "Without spin–orbit coupling, the gap in r²SCAN of a halide of Tl or Pb is typically about 10% too narrow.", "With spin–orbit coupling a gap in r²SCAN is usually too narrow, so it needn't be nearer the real one than the gap without."], "caution": "Some of these results are doubtful; see the notes after them.", "structure": {"cell": {"a": 6.911, "c": 16.019}, "sites": [["Cs", "6a", 0, 0, 0], ["Pb", "6a", 0, 0, 0.2495], ["F", "18b", 0.04, 0.4622, 0.008]], "relaxed_in": "r²SCAN", "starting_structure": "a measured one from the Crystallography Open Database"}, "values": {"net_doping_per_cm3": [1e+18, 1e+19, 1e+20, 1e+21], "seebeck_coefficient_microvolt_per_K": {"300 K": [442, 248, 87, 24], "600 K": [530, 334, 152, 51], "900 K": [586, 388, 201, 79]}, "seebeck_coefficient_with_scattering_by_density_of_states_microvolt_per_K": {"300 K": [399, 207, 56, 3], "600 K": [480, 284, 107, 9], "900 K": [529, 332, 145, 22]}, "seebeck_coefficient_by_axis_microvolt_per_K": {"a": {"300 K": [448, 252, 88, 24], "600 K": [534, 337, 154, 52], "900 K": [588, 391, 202, 80]}, "c": {"300 K": [434, 240, 84, 23], "600 K": [524, 328, 148, 49], "900 K": [580, 383, 197, 76]}}, "conductivity_over_relaxation_time_1e18_per_ohm_m_s": {"300 K": [0.039, 0.39, 4.0, 31], "600 K": [0.039, 0.39, 3.8, 31], "900 K": [0.038, 0.38, 3.7, 30]}, "conductivity_over_relaxation_time_by_axis_1e18_per_ohm_m_s": {"a": {"300 K": [0.037, 0.38, 4.0, 31], "600 K": [0.038, 0.38, 3.8, 31], "900 K": [0.038, 0.38, 3.7, 31]}, "c": {"300 K": [0.042, 0.42, 4.0, 29], "600 K": [0.04, 0.4, 3.8, 29], "900 K": [0.038, 0.37, 3.6, 29]}}, "fermi_level_below_the_valence_band_top_eV": {"300 K": [-0.07, 0.0, 0.11, 0.47], "600 K": [-0.19, -0.07, 0.09, 0.46], "900 K": [-0.34, -0.15, 0.06, 0.44]}, "conductivity_mass_in_electron_masses": {"300 K": [0.73, 0.72, 0.71, 0.92], "600 K": [0.72, 0.72, 0.74, 0.92], "900 K": [0.75, 0.75, 0.77, 0.93]}, "seebeck_mass_in_electron_masses": {"300 K": [0.67, 0.67, 0.66, 0.8], "600 K": [0.67, 0.67, 0.67, 0.86], "900 K": [0.68, 0.68, 0.69, 0.91]}, "highest_power_factor_over_relaxation_time_1e10_W_per_m_K2_s": {"300 K": 3.2, "600 K": 8.9, "900 K": 19}, "doping_at_that_power_factor_per_cm3": {"300 K": 4e+19, "600 K": 1e+20, "900 K": 1e+21}, "seebeck_coefficient_at_that_power_factor_microvolt_per_K": {"300 K": 134, "600 K": 132, "900 K": 79}, "with_a_coefficient_of_at_least_100_microvolt_per_K": {"highest_power_factor_over_relaxation_time_1e10_W_per_m_K2_s": {"900 K": 17}, "doping_at_that_power_factor_per_cm3": {"900 K": 5e+20}, "seebeck_coefficient_at_that_power_factor_microvolt_per_K": {"900 K": 102}}, "gap_of_these_bands_eV": 3.74}, "ground_state": {"method": "r²SCAN", "program": "dft", "energy_above_hull_meV_per_atom": 0, "magnetic_order": "none"}, "notes_on_the_results": {"notes": ["The bands are r²SCAN's, corrected by a fit to HSE06's own levels at 52 k-points. Near the edges the fit misses a point that is left out of it by about 1 meV, on average.", "The bands have a gap of 3.74 eV, against a gap of 3.08 eV in r²SCAN with spin–orbit coupling.", "Within 0.3 eV of their top, the valence bands have maxima at Γ (one valley).", "The highest power factor is sought among the dopings of 10¹⁷ to 10²¹ per cm³ that give the coefficient the carriers' own sign, and leave the Fermi level within 0.5 eV of the gap. At 900 K it is still rising at one of those limits. At 900 K its coefficient is under 100 μV/K in size, so the carriers' own conduction of heat would leave a poor thermoelectric."]}, "run_times": {"this_property": ["r²SCAN+SOC single point with band energies, 4 runs (10 atoms, 50 k-points): from 8 s (bands at 8 k-points) to 17 s (bands at 54 k-points) on 16 vCPUs, summing to 58 s.", "r²SCAN+SOC single point with band energies (10 atoms, 50 k-points, bands at 4 k-points): 16 s on 4 vCPUs (Intel Xeon).", "Gaussian-process model of a hybrid's correction to the bands, 3 runs: 1 s each on 4 vCPUs (AMD EPYC), summing to 3 s.", "HSE06+SOC single point with band energies, 2 runs (10 atoms, 16 k-points, light settings): 3.1 min (bands at 20 k-points) and 3.1 min (bands at 28 k-points) on 16 vCPUs (AMD EPYC).", "BoltzTraP2, band interpolation and Boltzmann transport (10 atoms, 6 bands, 115 irreducible k-points): 8 s on 4 vCPUs (AMD EPYC).", "BoltzTraP2, band interpolation and search for valleys (10 atoms, 6 bands, 115 irreducible k-points): 7 s on 4 vCPUs (AMD EPYC).", "Together these used 2.0 vCPU-hours."]}}